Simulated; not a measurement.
{"step": "CH3* → CH2* + H*", "face": "HfN(100)", "about": "Part of a network of reactions for the thermal atomic layer deposition of HfN on itself. The slab was cut from the crystal at rev-vdW-DF2's lattice (a = 4.529 Å), and is 6.9 Å thick, with its lowest 50% of atoms held and Hf and N outermost. In rev-vdW-DF2 it had the lowest surface energy of 6 endings with the film's own formula, of 6 low-index faces that aren't polar, each in its smallest cell. In rev-vdW-DF2's tests of this slab with Cl, CO and an adatom, a finer k-mesh than the energies' moved an energy of adsorption by up to 0.02 eV (1.1%), a wider cell (where the site was the same) by 0.01 eV (0.6%), and more held layers by 0.07 eV (3.0%), where the percentages are of those energies' mean size. Its low work function can bring the program's warning of density in the vacuum, but 7.5 Å more vacuum moved the energies of NH₃, NH₂ and Br by at most 0.001 eV (0.1% of their binding). Vibrations are taken on a rigid slab, so by the reduced mass the stretch of a bond to one of its N, other than H's, can be a quarter or more too low.", "method": "Plane-wave PAW DFT in our DFT code. rev-vdW-DF2 made the structures and vibrations, from starts that learned potentials proposed, and r²SCAN+rVV10, optB88-vdW and RPBE are single points on those structures. optB88-vdW is close kin to rev-vdW-DF2, so their agreement shows little, and RPBE has no dispersion, so it binds large fragments too weakly. A star marks what is adsorbed. Each fragment is alone in its cell on a clean face, where a film that grows is crowded and rough. Energies are electronic, with no zero-point energy unless they say so. The slab is Hf40N40, with its lowest 40 atoms held, in a cell of 1.03 nm² by 22.5 Å, with a dipole correction. Its k-mesh is 2×2 shifted for structures and 3×3 for energies, which are extrapolated from a Gaussian smearing of 0.2 eV. Each energy had a search for lower electronic states. rev-vdW-DF2's also tested for a magnet, and the other methods have spin only where it found one. Wavenumbers are with the slab held still, so by the reduced mass the stretch of a bond to one of its atoms is too low, by up to about half where that atom is much the lighter. Reactants and products are each at their lowest found, and apart, from runs that aren't among those timed here. Atoms count as bonded within 1.22 times the sum of their covalent radii plus 0.1 Å, and hollows of different stacking aren't told apart.", "search": "The learned potential PET-MAD began 18 scans and 40 guesses with the bonds half made, and refined the lowest, which it also tried at 24 other places. Another learned potential climbed from 32 copies of the lowest tops. DFT tried 2 of the lowest paths, and a lower one may exist. Moves between sites and conformers are taken to be faster than the step. One calculator jumped between all these structures, which is the likely cause of any warning on its trajectory's energy.", "known_errors": ["Against 15 barriers of small molecules on Ru, Rh, Ir and NiAl, derived from measurements (three are those of functionals that match molecular beams, one of them RPBE), the mean absolute error was 0.41 eV (46% of the mean size) in rev-vdW-DF2, 0.50 (55%) in r²SCAN+rVV10, 0.35 (39%) in optB88-vdW and 0.16 (18%) in RPBE. On average rev-vdW-DF2 put the 7 from the gas 0.56 eV (77%) too low, the 5 splittings on the surface 0.29 eV (31%) too low and the 3 recombinations 0.28 eV (22%) too high. In rev-vdW-DF2, 29 differences between them of over 0.2 eV (0.87 on average) were 58% off, and 86% had the right sign. So rev-vdW-DF2 missed our pass mark (0.2 eV and 25%, with differences under 50% off and 85% right in sign). RPBE met it. Trends between faces are barely tested. No measured case had a halogen, a precursor or a large ligand, or was on Mo or a silicide.", "A random 162 steps were searched again on PET-MAD alone, about three times as hard and from another seed. In rev-vdW-DF2 its top was over 0.1 eV lower (about 14% of a typical barrier) in 24, and that much higher in 11. Only 10 of the lower ones were converged saddles that lead to the products, and those were at most 0.5 eV lower.", "As a test of the program alone, VASP made r²SCAN+rVV10 single points on the same structures for 1099 steps of smaller fragments without spin. Its barriers differed from our DFT code's by a mean 0.004 eV (0.6% of their mean size), and by at most 0.03."], "outcome": "The top is a saddle that was converged on DFT's forces, with a negative curvature along its mode. DFT relaxations from its two sides gave the structures before and after it. Those could stop at 0.05 eV/Å, so either may be a shelf and no true minimum.", "top_above_the_reactants_eV": {"rev-vdW-DF2": 1.55, "r²SCAN+rVV10": 1.54, "optB88-vdW": 1.49, "RPBE": 1.69, "range": "0.20 eV, 13% of their mean size (0.06 eV without RPBE)"}, "reaction_energy_eV": {"rev-vdW-DF2": 0.74, "r²SCAN+rVV10": 0.5, "optB88-vdW": 0.63, "RPBE": 0.82, "range": "0.32 eV, 48% of their mean size (0.24 eV without RPBE)", "signs": "agree"}, "rates": {"about": "By transition-state theory, at kT/h over the highest in free energy of the top and the two sides, with no tunnelling, diffusion or count of equivalent paths. Where two fragments meet, a constant is per site, and is to be multiplied by both coverages. The adsorbate's atoms vibrate harmonically on a rigid slab, with imaginary modes and those under 50 cm⁻¹ raised to that, which understates the entropy of what is loosely bound.", "°C": [200, 300, 400], "forward": {"rev-vdW-DF2_zero_point_change_to_the_top_eV": -0.14, "rev-vdW-DF2_prefactor_over_the_top_at_300_°C_per_s": "1.0e+12", "log10_rate_constant_per_s": {"rev-vdW-DF2": [-3.0, -0.3, 1.5], "r²SCAN+rVV10": [-2.9, -0.2, 1.6], "optB88-vdW": [-2.4, 0.1, 1.9], "RPBE": [-4.5, -1.6, 0.5], "range": [2.1, 1.7, 1.4], "range_without_RPBE": [0.6, 0.4, 0.4]}}, "backward": {"rev-vdW-DF2_zero_point_change_to_the_top_eV": -0.01, "rev-vdW-DF2_prefactor_over_the_top_at_300_°C_per_s": "1.6e+13", "log10_rate_constant_per_s": {"rev-vdW-DF2": [4.7, 6.2, 7.3], "r²SCAN+rVV10": [2.3, 4.2, 5.6], "optB88-vdW": [4.1, 5.7, 6.9], "RPBE": [4.0, 5.7, 6.8], "range": [2.4, 2.0, 1.7], "range_without_RPBE": [2.4, 2.0, 1.7]}}}, "in_rev-vdW-DF2": {"apart": {"CH3*": "C to 1 Hf", "CH2*": "C to 2 Hf", "H*": "H to 1 Hf"}, "along_the_path": {"before": {"eV_against_the_top_on_the_structures_mesh": -1.48, "parting_C1–H2_Å": 1.1, "bonded": "C to 1 Hf"}, "top": {"eV_against_the_top_on_the_structures_mesh": 0.0, "parting_C1–H2_Å": 1.92, "bonded": "C to 2 Hf; H to 1 Hf"}, "after": {"eV_against_the_top_on_the_structures_mesh": -0.52, "parting_C1–H2_Å": 3.48, "bonded": "C to 2 Hf; H to 2 Hf"}}, "at_the_top": {"bonds_to_the_slab_Å": {"C1–Hf(s)": [2.21, 2.72], "H2–Hf(s)": [1.92]}, "own_bonds_Å": {"C1–H3": 1.1, "C1–H4": 1.1}, "bader_charge_e": -1.07, "bader_charges_e": {"C1": -0.63, "H2": -0.41, "H3": -0.02, "H4": -0.02}, "work_function_eV": {"clean": 2.87, "with_it": 3.41}, "d_band_centre_of_the_bonded_atoms_when_clean_eV": 1.44, "largest_move_of_a_slab_atom_Å": 0.3, "wavenumbers_cm-1": "729i 155 215 249 487 513 802 876 1330 1502 2945 3005", "structure_Å": "C1 0.00 0.00 2.07; H2 -1.83 -0.57 2.06; H3 -0.39 0.81 2.71; H4 0.16 -0.89 2.70; Hf(s) 1.04 0.35 0.15; Hf(s) -1.82 -0.60 0.14"}}, "run_times": ["a search for a fragment's poses with the learned potential PET-MAD (84 atoms): 117 s on 16 vCPUs (Intel Xeon).", "a search for a step's saddles with the learned potential PET-MAD (84 atoms): 975 s on 16 vCPUs (Intel Xeon).", "rev-vdW-DF2 search for a saddle and its ends in our DFT code, with the learned potential PET-MAD choosing the steps (84 atoms): 1,044 s on 16 vCPUs (AMD EPYC).", "rev-vdW-DF2 relaxation of a slab in our DFT code (80 atoms): 41 s on 16 vCPUs (AMD EPYC).", "rev-vdW-DF2 single point on a slab in our DFT code, with a search for lower electronic states, 3 runs (80 to 84 atoms): 29 to 457 s each on 16 vCPUs (AMD EPYC).", "r²SCAN+rVV10 single point on a slab in our DFT code, with a search for lower electronic states, 2 runs (80 to 84 atoms): 336 to 399 s each on 16 vCPUs (Intel Xeon).", "optB88-vdW single point on a slab in our DFT code, with a search for lower electronic states, 2 runs (80 to 84 atoms): 141 to 164 s each on 16 vCPUs (Intel Xeon).", "RPBE single point on a slab in our DFT code, with a search for lower electronic states, 2 runs (80 to 84 atoms): 51 to 104 s each on 16 vCPUs (AMD EPYC, Intel Xeon).", "searches for saddles and their ends with a learned potential, and not DFT (84 atoms): 17 s on one shared H100.", "rev-vdW-DF2 force constants of an adsorbate by finite differences in our DFT code (84 atoms): 519 s on 16 vCPUs (AMD EPYC)."]}